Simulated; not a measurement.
{"formula": "BaMgF4", "space_group": "Cmcm", "property": "Seebeck coefficient against doping and temperature", "of": {"carriers": "electrons"}, "method": {"name": "Boltzmann equation at a constant relaxation time, on HSE06's bands with spin–orbit coupling, as our own script fitted them to its levels and r²SCAN's", "program": "The DFT code and BoltzTraP2 26.3.1", "known_error": "In our only tests with gaps over 1 eV in r²SCAN, on three oxides and TiCoSb, whose gaps reach 2.2 eV, it fell short of all 14 measured coefficients, typically by a third."}, "notes": ["BoltzTraP2 interpolated the bands from 104 k-points that symmetry leaves distinct, and misses further points near the edges by about 2 meV.", "Each mass is that of one parabolic band with as many electrons and the same conductivity or Seebeck coefficient.", "The values without an axis are for grains of all orientations side by side.", "While one sign of carrier conducts, the coefficient depends on how the relaxation time changes with energy, and not on its length. The second set of values has scattering in proportion to the density of states, which in doped crystals missed measurements by more, nearly always falling short, and sometimes had the wrong sign.", "The highest power factor is sought among the dopings of 10¹⁷ to 10²¹ per cm³ that give the coefficient the carriers' own sign, and leave the Fermi level within 0.5 eV of the gap.", "Doping only moves the Fermi level in the static crystal's bands, which is crude at 10²¹ per cm³. Phonon drag and polarons are left out, and whether the crystal can be so doped or so heated isn't calculated.", "The remaining notes are on the crystal's structure and ground state.", "A real form can lie above another if it is made at high pressure or temperature. DFT can also misrank two forms, as r²SCAN puts rutile above anatase, and hcp Co above bcc.", "The gap of a halide in r²SCAN is typically 25 to 35% too narrow, by our tests."], "caution": "Some of these results are doubtful; see the notes after them.", "structure": {"cell": {"a": 4.153, "b": 14.263, "c": 5.751}, "sites": [["Ba", "4c", 0, 0.3563, 0.25], ["Mg", "4c", 0, 0.0914, 0.25], ["F", "4a", 0, 0, 0], ["F", "4c", 0, 0.5843, 0.25], ["F", "8f", 0, 0.1869, 0.0114]], "relaxed_in": "r²SCAN", "starting_structure": "a calculated one from the Materials Project"}, "values": {"net_doping_per_cm3": [1e+18, 1e+19, 1e+20, 1e+21], "seebeck_coefficient_microvolt_per_K": {"300 K": [-406, -215, -69, null], "600 K": [-495, -300, -125, null], "900 K": [-548, -352, -167, null]}, "seebeck_coefficient_with_scattering_by_density_of_states_microvolt_per_K": {"300 K": [-357, -173, -44, null], "600 K": [-447, -253, -88, null], "900 K": [-498, -302, -123, null]}, "seebeck_coefficient_by_axis_microvolt_per_K": {"a": {"300 K": [-406, -215, -68, null], "600 K": [-495, -299, -124, null], "900 K": [-548, -351, -167, null]}, "b": {"300 K": [-406, -215, -69, null], "600 K": [-496, -300, -126, null], "900 K": [-550, -353, -169, null]}, "c": {"300 K": [-406, -215, -68, null], "600 K": [-495, -299, -124, null], "900 K": [-548, -351, -166, null]}}, "conductivity_over_relaxation_time_1e18_per_ohm_m_s": {"300 K": [0.055, 0.55, 5.3, null], "600 K": [0.054, 0.53, 5.2, null], "900 K": [0.052, 0.52, 5.1, null]}, "conductivity_over_relaxation_time_by_axis_1e18_per_ohm_m_s": {"a": {"300 K": [0.053, 0.53, 5.1, null], "600 K": [0.052, 0.52, 5.0, null], "900 K": [0.05, 0.5, 4.9, null]}, "b": {"300 K": [0.059, 0.59, 5.7, null], "600 K": [0.058, 0.57, 5.6, null], "900 K": [0.056, 0.56, 5.5, null]}, "c": {"300 K": [0.053, 0.53, 5.1, null], "600 K": [0.052, 0.51, 5.0, null], "900 K": [0.05, 0.5, 4.8, null]}}, "fermi_level_above_the_conduction_band_bottom_eV": {"300 K": [-0.06, 0.01, 0.15, null], "600 K": [-0.17, -0.04, 0.13, null], "900 K": [-0.3, -0.12, 0.11, null]}, "conductivity_mass_in_electron_masses": {"300 K": [0.51, 0.51, 0.53, null], "600 K": [0.53, 0.53, 0.54, null], "900 K": [0.54, 0.54, 0.56, null]}, "seebeck_mass_in_electron_masses": {"300 K": [0.51, 0.51, 0.51, null], "600 K": [0.51, 0.51, 0.51, null], "900 K": [0.51, 0.51, 0.52, null]}, "highest_power_factor_over_relaxation_time_1e10_W_per_m_K2_s": {"300 K": 3.0, "600 K": 8.1, "900 K": 15}, "doping_at_that_power_factor_per_cm3": {"300 K": 3e+19, "600 K": 9e+19, "900 K": 2e+20}, "seebeck_coefficient_at_that_power_factor_microvolt_per_K": {"300 K": -131, "600 K": -135, "900 K": -136}, "gap_of_these_bands_eV": 9.37}, "ground_state": {"method": "r²SCAN", "program": "dft", "energy_above_hull_meV_per_atom": 12, "magnetic_order": "none"}, "notes_on_the_results": {"notes": ["The bands are r²SCAN's, corrected by a fit to HSE06's own levels at 42 k-points. Near the edges the fit misses a point that is left out of it by about 2 meV, on average.", "The bands have a gap of 9.37 eV, against a gap of 8.13 eV in r²SCAN with spin–orbit coupling.", "Within 0.3 eV of their bottom, the conduction bands have minima at Γ (one valley).", "A null Seebeck coefficient at one doping is where the Fermi level would lie over 0.5 eV beyond the gap, which wasn't calculated.", "The remaining notes are on the crystal's structure and ground state.", "Another structure of this formula, a measured one (COD 2104451) in space group Cmc2_1, lies 8 meV per atom below the crystal."]}, "run_times": {"this_property": ["r²SCAN+SOC single point with band energies, 4 runs (12 atoms, 48 k-points): from 10 s (bands at 12 k-points) to 16 s (bands at 64 k-points) on 16 vCPUs (AMD EPYC), summing to 53 s.", "r²SCAN+SOC single point with band energies (12 atoms, 48 k-points, bands at 4 k-points): 13 s on 4 vCPUs (AMD EPYC).", "Gaussian-process model of a hybrid's correction to the bands, 3 runs: 1 to 2 s each on 4 vCPUs (AMD EPYC), summing to 4 s.", "HSE06+SOC single point with band energies, 2 runs (12 atoms, 36 k-points, light settings): 53 s (bands at 12 k-points) and 56 s (bands at 18 k-points) on 16 vCPUs (AMD EPYC).", "BoltzTraP2, band interpolation and Boltzmann transport (12 atoms, 16 bands, 104 irreducible k-points): 7 s on 4 vCPUs (AMD EPYC).", "BoltzTraP2, band interpolation and search for valleys (12 atoms, 16 bands, 104 irreducible k-points): 4 s on 4 vCPUs (AMD EPYC).", "Together these used 45 vCPU-minutes."]}}